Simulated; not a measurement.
{"formula": "SrCuMnTe3", "space_group": "P2_1/m", "property": "Bader charges", "method": {"name": "r²SCAN+rVV10, with Bader's analysis of the density", "program": "our DFT code", "known_error": "In our tests on over 100 crystals, our DFT code's and VASP's mean charges of an element differed by 0.01 e in the median, and by about 0.3 e at most, in perchlorates, where our DFT code's match a calculation with all the electrons."}, "notes": ["Sites are numbered by element in the order of the structure's list, and are given only where an element's atoms differ by 0.05 e or more.", "A Bader charge is not an oxidation state: in a salt it's usually smaller, and in an alloy it also counts how the atoms share the space.", "Our own script averages the atoms' charges, and gives any maximum of the density on a bond between two like atoms of a non-metal or metalloid to those atoms.", "Electrons between the atoms, as in an electride, count as an atom's unless the density has a maximum there.", "The values leave out spin–orbit coupling.", "The remaining notes are on the crystal's structure and ground state.", "r²SCAN+rVV10 can give a metal moments that are too large, or that the real one lacks, and can choose the wrong order."], "structure": {"cell": {"a": 8.686, "b": 4.173, "c": 9.348, "beta": 103.9}, "sites": [["Sr", "2e", 0.186, 0.25, 0.2484], ["Cu", "2e", 0.0654, 0.25, 0.5749], ["Mn", "2e", 0.6691, 0.25, 0.1492], ["Te", "2e", 0.1131, 0.25, 0.8687], ["Te", "2e", 0.5539, 0.25, 0.8433], ["Te", "2e", 0.7592, 0.25, 0.4604]], "relaxed_in": "r²SCAN+rVV10", "starting_structure": "a calculated one from the Alexandria database"}, "values": {"mean_charges_e": {"Sr": 1.45, "Cu": 0.14, "Mn": 1.02, "Te": -0.87}, "charges_of_unlike_sites_e": {"Te1": -0.97, "Te2": -0.93, "Te3": -0.7}, "mean_basin_volumes_Å3": {"Sr": 20.0, "Cu": 14.7, "Mn": 13.2, "Te": 38.8}}, "ground_state": {"method": "r²SCAN+rVV10", "program": "our DFT code", "energy_above_hull_meV_per_atom": 74, "magnetic_order": "ferromagnetic"}, "run_times": {"this_property": ["Our DFT code, r²SCAN+rVV10 single point with Bader charges (12 atoms, 320 k-points, spin-polarised): 1.7 min on 16 vCPUs (AMD EPYC)."]}}